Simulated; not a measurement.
{"formula": "Sn2SeS3", "space_group": "Pm", "property": "relaxed structure and formation energy", "method": {"name": "r²SCAN+rVV10", "program": "dft", "known_error": "On layered crystals in our tests, it missed measured formation enthalpies by 0.08 eV per atom and volumes by 1.9% on average. Its competing phases and elements may have used one too. Put on one zero, their energies agreed within 0.13 meV per atom in nine of ten, but about one magnetic run in fifty ended in another state."}, "notes": ["A learned potential took the relaxation's first steps, and DFT finished it. No distortion of lower symmetry was looked for, except any that an order of spins or orbitals brings, so the crystal may be unstable against one.", "The values with spin–orbit coupling rest on a further run, with no atom moved. All the others leave it out.", "The hull is built from a list of measured and predicted phases of these elements, in the same method. Most of those were relaxed by a learned potential and then loosely by DFT, which in a few left the potential's cell as it was.", "A label such as Sn1 counts that element's sites, in the structure's order.", "The formation energy is relative to grey Sn, trigonal Se and orthorhombic S₈.", "The gap in r²SCAN+rVV10 is typically 20 to 30% too narrow, by our tests."], "structure": {"cell": {"a": 6.049, "b": 3.703, "c": 6.408, "beta": 89.96}, "sites": [["Sn", "1a", 0, 0, 0], ["Sn", "1b", 0.003, 0.5, 0.4965], ["Se", "1a", 0.7362, 0, 0.664], ["S", "1a", 0.2435, 0, 0.3305], ["S", "1b", 0.2413, 0.5, 0.8322], ["S", "1b", 0.7616, 0.5, 0.1664]], "relaxed_in": "r²SCAN+rVV10", "before_relaxation": {"source": "a calculated one from the Open Quantum Materials Database", "space_group": "Pm", "cell": {"a": 6.377, "b": 3.733, "c": 6.471, "beta": 90.06}, "sites": [["Sn", "1a", 0, 0, 0], ["Sn", "1b", 0.0008, 0.5, 0.4966], ["Se", "1a", 0.7429, 0, 0.6647], ["S", "1a", 0.2332, 0, 0.3321], ["S", "1b", 0.2312, 0.5, 0.8313], ["S", "1b", 0.7708, 0.5, 0.1658]]}}, "values": {"formation_energy_eV_per_atom": -0.495, "energy_above_hull_meV_per_atom": 6, "cohesive_energy_eV_per_atom": 3.64, "band_gap_eV": 1.33, "gap_is_direct": false, "least_direct_gap_eV": 1.46, "density_g_per_cm3": 4.77, "volume_Å3_per_atom": 23.92, "magnetic_order": "none", "formation_energy_with_spin_orbit_eV_per_atom": -0.49, "band_gap_with_spin_orbit_eV": 1.3, "least_direct_gap_with_spin_orbit_eV": 1.44, "dimensions_of_bonding": 2, "is_polar": true, "nearest_neighbours_Å": {"Sn–S": 2.57, "Sn–Se": 2.68}, "neighbours": {"Sn1": "5 S (3 at 2.58 and 2 at 2.59 Å) and 1 Se at 2.68 Å [SnS₅Se octahedron]", "Sn2": "4 S (1 at 2.57, 2 at 2.58 and 1 at 2.59 Å) and 2 Se at 2.68 Å [SnS₄Se₂ octahedron]", "Se": "3 Sn at 2.68 Å", "S1": "3 Sn at 2.58 Å", "S2": "3 Sn at 2.59 Å", "S3": "3 Sn (1 at 2.57 and 2 at 2.58 Å)"}, "shortest_distances_of_other_pairs_Å": {"Sn–Sn": 3.68}, "lowest_mixture_of_other_formulas": [{"formula": "SnS2", "space_group": "P-3m1", "share_of_atoms": 0.75, "formation_energy_eV_per_atom": -0.521, "structure_is_from": "the Materials Project"}, {"formula": "SnSe2", "space_group": "P-3m1", "share_of_atoms": 0.25, "formation_energy_eV_per_atom": -0.443, "structure_is_from": "the Materials Project"}], "energy_above_that_mixture_meV_per_atom": 6}, "notes_on_the_results": {"notes": ["Through its 1 Se and 5 S, Sn1 shares edges with 6 Sn. Through its 2 Se and 4 S, Sn2 shares edges with 6 Sn.", "The strongest bonds, judged by their lengths, form layers, and the shortest contact between those is Se–S at 3.67 Å.", "Another structure of this formula, one from OQMD in space group P-1, lies 1 meV per atom above the crystal, which counts as a tie, and has nearly the same volume.", "No moments survive from a start with parallel spins.", "The band gap is indirect, from the zone-boundary point k = (0, 0, 0.5) to a point near k = (0.29, 0.5, −0.48). The least direct gap lies at a point near k = (0.29, 0, −0.11). Here k is in the reciprocal axes of the conventional cell."]}, "run_times": {"relaxation_and_ground_state": ["The learned potential PET-MAD, first guess at the structure, which DFT may not use (6 atoms): 18 s on 4 vCPUs (Intel Xeon).", "r²SCAN+rVV10 single point, 2 runs (6 atoms): 6 s (48 k-points) and 20 s (54 k-points, spin-polarised) on 4 vCPUs (AMD EPYC).", "r²SCAN+rVV10 relaxation (6 atoms, 54 k-points, 7 steps): 17 s on 4 vCPUs (AMD EPYC).", "r²SCAN+rVV10 relaxation (6 atoms, 240 k-points, 7 steps): 17 s on 16 vCPUs (AMD EPYC).", "r²SCAN+rVV10 single point with band energies, 3 runs (6 atoms, 60 k-points): from 9 s (bands at 30 k-points) to 16 s (bands at 45 k-points) on 4 vCPUs (AMD EPYC), summing to 40 s.", "r²SCAN+rVV10+SOC single point with band energies (6 atoms, 48 k-points, bands at 14 k-points): 11 s on 16 vCPUs (AMD EPYC).", "Together these used 14 vCPU-minutes."]}}